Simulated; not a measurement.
{"series": "F in place of O, in a stack of amorphous SiO₂ between TaN(001) electrodes with 4.0 more O per nm², by its depth", "what_changes": "its depth", "about": "These values are gathered from the members' own records, and the series may have further members that aren't given here. A pair of members is compared in the methods that have both. The methods disagree on it if two put it in opposite orders, each by more than any stated margin, and it's otherwise too close to tell if one is within that margin. Signs are counted likewise. A percentage is null where the mean size is within the margin. Agreement between methods doesn't show that they're right.", "quantities": [{"quantity": "the formation energy at the electrode's Fermi level, with atoms from their elements, in eV", "methods_and_checks": ["Plane-wave PAW DFT, with waves that fade out about a cutoff of 510 eV and end at 561, a shifted 2×2×1 k-mesh and 0.2 eV of Gaussian smearing, extrapolated to none. The meta-GGA r²SCAN relaxed all the atoms, and so did the screened hybrid HSE06 for a defect that was put over 3.5 Å into the oxide. The other values, with the meta-GGA LAK's and the GGA PBEsol's, are single points on r²SCAN's structures. Each functional's last run had a search for lower electronic states, and a free spin unless a note says otherwise. A hybrid gives the oxide the widest gap of these, and is the least suited to the metal. Against 10 measured barriers for electrons, in stacks with stoichiometric interfaces, HSE06 was 1.34 eV off on average (42% of their size), mostly too low. That failed our check, as it did no better between like cases than predicting no change. Against 8 measured barriers for electrons, in stacks with oxidised interfaces, HSE06 was 0.80 eV off on average (25% of their size), mostly too low. That failed our check, as it did no better between like cases than predicting no change. A defect's shift of the barrier had the measured sign in 9 of 9 cases in HSE06, as a median over sites, though 7 of those medians were under 0.1 eV. No formation energy or size of a shift was checked. The members also differ in their sites' own bonding. The cell is neutral, so any charge on the defect comes from the electrodes, whose Fermi level sets it. Every value is for this cell's 8.0 × 10¹³ defects per cm², with no correction to a lone defect. Inside the oxide that density favours smaller charges, lowers a positive defect's levels and raises a negative one's. No value has vibrations or temperature."], "members": [{"member": "2.5 Å from the electrode's outer plane at interface 1, where O275 had one Si and one Ta", "HSE06": 0.16, "LAK": 0.39, "r²SCAN": 0.3, "PBEsol": 0.29}, {"member": "9.2 Å from the electrode's outer plane at interface 1, in the amorphous SiO₂, where O224 had two Si", "note": "Its charge state is +1 in HSE06 and r²SCAN and 0 in LAK. In LAK charge +1 is only 0.06 eV higher, and may well be the lower for a lone defect. By a continuum model that is good to about a factor of two, with a charge of +1 its periodic copies raise the formation energy by roughly 0.3 eV, against a lone defect's between the same electrodes.", "HSE06": 1.9, "LAK": 2.06, "r²SCAN": 2.03}], "agreement": {"margin": 0.05, "all methods": {"on_each_member's_sign": {"agree": 2, "disagree": 0}, "on_each_pair's_order": {"agree": 1, "disagree": 0}}, "LAK against HSE06": {"on_each_member's_sign": {"agree": 2, "disagree": 0}, "on_each_pair's_order": {"agree": 1, "disagree": 0}, "mean_difference": 0.195, "mean_absolute_difference_as_percent_of_the_mean_size": 18.9, "mean_absolute_difference_in_changes_between_members_as_percent_of_their_mean_size": 4.0}, "r²SCAN against HSE06": {"on_each_member's_sign": {"agree": 2, "disagree": 0}, "on_each_pair's_order": {"agree": 1, "disagree": 0}, "mean_difference": 0.135, "mean_absolute_difference_as_percent_of_the_mean_size": 13.1, "mean_absolute_difference_in_changes_between_members_as_percent_of_their_mean_size": 0.6}}}]}